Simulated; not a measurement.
{"formula": "CrZr3Se8", "space_group": "R-3m", "property": "relaxed structure and formation energy", "method": {"name": "r²SCAN+rVV10", "program": "dft", "known_error": "On layered crystals in our tests, it missed measured formation enthalpies by 0.08 eV per atom and volumes by 1.9% on average. Its competing phases and elements may have used any of our builds. Put on one zero, their energies agreed within 0.13 meV per atom in nine of ten, but about one magnetic run in fifty ended in another state."}, "notes": ["A learned potential took the relaxation's first steps, and DFT finished it. No distortion of lower symmetry was looked for, except any that an order of spins or orbitals brings, so the crystal may be unstable against one.", "The hull is built from a list of measured and predicted phases of these elements, in the same method. Most of those were relaxed by a learned potential and then loosely by DFT, which in a few left the potential's cell as it was.", "In our tests the cohesive energies of 22 transition metals missed by 0.4 eV per atom on average, and a compound carries its elements' errors in proportion.", "The states at the Fermi level are averaged over about 0.1 eV.", "A label such as Se1 counts that element's sites, in the structure's order.", "The formation energy is relative to antiferromagnetic bcc Cr, ω-Zr (lower in r²SCAN+rVV10 than its usual form) and trigonal Se.", "Our list of phases has no other structure of this formula, so none was compared.", "Without a U, r²SCAN+rVV10 can turn an insulating sulfide or selenide with moments into a metal, as r²SCAN did GaV₄S₈ in our tests, though most such metals had no gap in HSE06 either.", "r²SCAN+rVV10 can give a metal moments that are too large, or that the real one lacks, and can choose the wrong order."], "caution": "Some of these results are doubtful; see the notes after them.", "structure": {"cell": {"a": 7.426, "c": 18.806}, "sites": [["Cr", "3a", 0, 0, 0], ["Zr", "9e", 0.5, 0, 0], ["Se", "6c", 0, 0, 0.2479], ["Se", "18h", 0.1599, 0.8401, 0.082]], "relaxed_in": "r²SCAN+rVV10", "before_relaxation": {"source": "a calculated one from the Alexandria database", "space_group": "C2/m", "cell": {"a": 12.822, "b": 7.381, "c": 8.298, "beta": 121.67}, "sites": [["Cr", "2a", 0, 0, 0], ["Zr", "2b", 0, 0.5, 0], ["Zr", "4e", 0.25, 0.25, 0], ["Se", "4i", 0.2344, 0, 0.2237], ["Se", "4i", 0.2539, 0, 0.7657], ["Se", "8j", 0.0034, 0.2379, 0.7763]]}}, "values": {"formation_energy_eV_per_atom": -1.29, "energy_above_hull_meV_per_atom": 72, "cohesive_energy_eV_per_atom": 4.9, "band_gap_eV": 0.0, "states_at_fermi_level_per_eV_per_atom": 0.37, "unenhanced_sommerfeld_coefficient_mJ_per_K2_per_mol_of_atoms": 0.87, "density_g_per_cm3": 5.31, "volume_Å3_per_atom": 24.95, "magnetic_order": "antiferromagnetic", "kind_of_order_is_decided_in_this_method": false, "net_moment_μB_per_formula_unit": 0.0, "dimensions_of_bonding": 2, "is_polar": false, "nearest_neighbours_Å": {"Cr–Se": 2.57, "Zr–Se": 2.68}, "neighbours": {"Cr": "6 Se at 2.57 Å [CrSe₆ octahedron]", "Zr": "6 Se at 2.68 Å [ZrSe₆ octahedron]", "Se1": "3 Zr at 2.68 Å", "Se2": "1 Cr at 2.57 Å and 2 Zr at 2.68 Å"}, "shortest_distances_of_other_pairs_Å": {"Cr–Zr": 3.71, "Zr–Zr": 3.71}, "lowest_mixture_of_other_formulas": [{"formula": "ZrSe2", "space_group": "P-3m1", "share_of_atoms": 0.625, "formation_energy_eV_per_atom": -1.57, "structure_is_from": "the Materials Project"}, {"formula": "Cr2Se3", "space_group": "R-3", "share_of_atoms": 0.208, "formation_energy_eV_per_atom": -0.834, "structure_is_from": "the Materials Project"}, {"formula": "ZrSe3", "space_group": "P2_1/m", "share_of_atoms": 0.167, "formation_energy_eV_per_atom": -1.243, "structure_is_from": "the Materials Project"}], "energy_above_that_mixture_meV_per_atom": 72}, "notes_on_the_results": {"notes": ["The crystal's relaxation began in space group C2/m with 12 atoms in the primitive cell, and ended within 0.03 Å of the higher symmetry of space group R-3m.", "Through its 6 Se, Cr shares edges with 6 Zr. Through its 6 Se, Zr shares edges with 2 Cr and 4 Zr.", "The strongest bonds, judged by their lengths, form layers, and the shortest contact between those is Se–Se at 3.74 Å.", "The magnetic order is undecided, since the lowest states are too close to rank with confidence.", "Its Fermi level lies about 0.5 eV below a gap of about 0.5 eV, with 2 holes between them for every 24 atoms."]}, "run_times": {"relaxation_and_ground_state": ["The learned potential PET-OMat, first guess at the structure, which DFT may not use (12 atoms): 10 s on 4 vCPUs (AMD EPYC).", "r²SCAN+rVV10 single point (12 atoms, 36 k-points, spin-polarised): 21 s on 4 vCPUs (AMD EPYC).", "r²SCAN+rVV10 single point, 14 runs (light settings): from 9 s (12 atoms, 162 k-points) to 46 s (24 atoms, 90 k-points, spin-polarised) on 16 vCPUs (AMD EPYC), summing to 5.0 min.", "r²SCAN+rVV10 relaxation, 6 runs (spin-polarised): from 16 s (12 atoms, 5×5×5 k-mesh, 2 steps) to 84 s (24 atoms, 192 k-points, 4 steps) on 16 vCPUs (AMD EPYC), summing to 4.6 min.", "r²SCAN+rVV10 single point with band energies (24 atoms, 192 k-points, bands at 140 k-points, spin-polarised): 2.2 min on 16 vCPUs (AMD EPYC).", "Together these used 3.2 vCPU-hours."]}}